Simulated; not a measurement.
{"formula": "CeRuSn", "space_group": "C2/m", "property": "Mössbauer parameters", "of": {"nucleus": "119Sn"}, "method": {"name": "r²SCAN", "program": "dft", "known_error": "In our tests its isomer shifts missed 27 measured ones by 0.12 mm/s on average, and its splittings were typically a quarter off, and too large for tin(II)."}, "notes": ["The parameters are for atoms at rest. Velocities are for the γ ray of 23.87 keV. The splitting has the sign of eQVzz, for the excited level's tabulated quadrupole moment Q of −132 mb (Stone, IAEA, INDC(NDS)-0833, 2021).", "The isomer shift is against CaSnO₃ or SnO₂, from the density at the nucleus by a straight line that is fitted to the measured shifts of 27 sites. How well it ranks similar crystals hasn't been tested.", "Spin–orbit coupling is left out, which can move the gradients at and beside Ce and Sn. In our tests it moved some heavy elements' by next to nothing, and Bi's in Bi₂Se₃ by over half.", "Where the asymmetry is near 1, the signs and Vzz's axis say little.", "The remaining notes are on the crystal's structure and ground state.", "r²SCAN leaves the 4f electron of trivalent Ce at the Fermi level, which can make an insulator a metal. A partly filled 4f shell has several states in r²SCAN, and a calculation can end in one that is up to 0.1 eV per atom above the lowest."], "values": {"sites": {"Sn": {"isomer_shift_mm_per_s": 1.8, "quadrupole_splitting_mm_per_s": 1.43, "Vzz_1e21_V_per_m2": -15.4, "asymmetry": 0.87, "Vzz_axis": "along b"}}}, "structure": {"cell": {"a": 11.83, "b": 4.826, "c": 5.003, "beta": 106.02}, "sites": [["Ce", "4i", 0.1347, 0, 0.3368], ["Ru", "4i", 0.1872, 0, 0.8074], ["Sn", "4i", 0.4141, 0, 0.1744]], "relaxed_in": "r²SCAN", "starting_structure": "a calculated one from the Materials Project"}, "ground_state": {"method": "r²SCAN", "program": "dft", "energy_above_hull_meV_per_atom": 0, "magnetic_order": "none"}, "notes_on_the_results": {"notes": ["By Löwdin's projections, Sn's valence shell holds 1.35 s and 2.78 p electrons, of which the p orbital along the axis of Vzz holds 1.01 electrons, and the two across it 0.89 each on average. These counts move charge from anions to cations, so they compare only between sites with like neighbours, and to about 0.03 electron. In our tests an imbalance of under 0.2 electron followed the gradient poorly. In a few test crystals an s electron was worth about +3.6 mm/s of shift, and a p electron −0.4."]}, "run_times": {"this_property": ["r²SCAN single point with electric field gradients, 2 runs (6 atoms): 60 s (1,620 k-points) and 76 s (3,024 k-points) on 16 vCPUs (AMD EPYC).", "r²SCAN single point (6 atoms, 720 k-points): 85 s on 4 vCPUs (AMD EPYC).", "Together these used 42 vCPU-minutes."]}}